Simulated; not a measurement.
{"material": "amorphous In₆₅Al₃₅ oxide", "family": "amorphous oxide semiconductors", "design": {"base": "In", "second": "Al", "second_percent": 35, "third": null, "third_percent": 0, "fourth": null, "fourth_percent": 0}, "nominal_atomic_percent": {"Al": 14.0, "In": 26.0, "O": 60.0}, "method": "One cell of this glass, which learned potentials quenched from the melt and DFT then relaxed. One cell's values scatter about the glass's. Springs kept the hot anions from pairing. So fast a quench leaves more disorder than a real glass has, and the composition may really crystallise or unmix. VASP then calculated the cells in r²SCAN+rVV10 at one k-point, without spin. A cell counts as relaxed if no force is over 0.15 eV/Å. A learned potential proposes how the ions follow a strain or a field, and directions in which it slides are pinned. That can leave one cell's modulus a fifth too high. The moduli are Voigt's averages, an upper bound. Neighbours are counted within 1.32 times the cation's usual distance to its three nearest anions, and their means are over the cations. The mean bond length averages each kind of bond's median. The formation energy is from the elements' crystals and molecules, whose runs had their own cutoff and k-meshes, with no correction. The electrons' responses are plain r²SCAN's. The spectrum is of independent electrons on a finer mesh, with the empty bands raised by HSE06's shift. Tauc's line is fitted where α is 30,000 to 200,000 per cm, and no gap is given where it ends well below the cells' lowest transitions. The index is at 633 nm, from ε∞ in a finite field, with that spectrum's dispersion.", "check_against_measurements": {"summary": "Against measurements on dense films and bulk glasses of oxides and oxynitrides, this method's mean error, and its root-mean-square error in a change, were: density 1% low and 5% (45 cases); Young's modulus 18% low and 21% (29 cases); index 1% high and 3% (34 cases); dielectric constant κ 3% low and 37% (76 cases); Tauc gap 13% low and 23% (31 cases, and 1 with no value). Over amorphous materials of all sorts, they were 1% high and 2% for 50 bond lengths, and 1% high and 13% for 53 coordination numbers. No formation energy or thermal conductivity was compared.", "properties": {"density": {"bar": "met", "least_change_taken_as_resolved": "12%"}, "Young's modulus": {"bar": "missed, with an error in a change of 21% (23% among films), against a bar of 11% and 64% for predicting no change", "least_change_taken_as_resolved": "26%"}, "refractive index": {"bar": "missed, with an error in a change of 4.1% among films, against a bar of 3.5% and 19% for predicting no change", "least_change_taken_as_resolved": "7%"}, "dielectric constant κ": {"bar": "missed, with an error in a change of 37% (45% among films), against a bar of 15% and 90% for predicting no change", "least_change_taken_as_resolved": "57%"}, "mean bond length": {"bar": "missed, with an error in a change of 2.7% among films, against a bar of 2% and 22% for predicting no change", "least_change_taken_as_resolved": "4%"}, "mean coordination number": {"bar": "missed, with an error in a change of 13% (15% among films), against a bar of 10% and 69% for predicting no change", "least_change_taken_as_resolved": "17%"}}}, "atoms_in_the_cell": {"Al": 14, "In": 26, "O": 60}, "density_g_per_cm3": 5.687, "youngs_modulus_gpa": 121.677, "mean_coordination": 5.175, "mean_bond_length_angstrom": 2.046, "formation_energy_ev_per_atom": -2.273, "bulk_modulus_gpa": 111.056, "shear_modulus_gpa": 46.181, "failures": [], "structure_from_the_learned_potential": {"cubic_cell_side_angstrom": 10.818, "positions_angstrom": {"Al": [[8.227, 8.471, 4.136], [10.703, 10.345, 9.145], [4.452, 8.247, 1.264], [2.198, 9.335, 3.608], [6.963, 3.068, 2.564], [1.63, 2.068, 8.137], [4.407, 1.142, 7.417], [8.164, 0.653, 9.437], [3.753, 4.079, 8.178], [2.441, 10.486, 10.228], [2.861, 3.8, 2.064], [3.202, 0.938, 2.186], [9.908, 1.652, 6.845], [5.481, 7.941, 3.977]], "In": [[10.423, 9.036, 1.271], [6.614, 10.676, 1.856], [5.313, 5.173, 1.237], [4.331, 5.119, 4.841], [1.166, 4.691, 6.237], [8.231, 3.926, 10.183], [6.154, 0.312, 4.982], [3.266, 7.216, 9.421], [7.408, 5.465, 4.306], [9.72, 3.079, 4.255], [5.534, 9.804, 9.597], [6.843, 3.093, 7.091], [9.108, 5.578, 7.37], [10.577, 7.311, 9.489], [10.791, 1.442, 0.977], [10.407, 6.506, 3.834], [1.973, 1.569, 4.874], [0.776, 7.958, 6.393], [9.898, 10.592, 4.086], [7.58, 7.43, 1.159], [2.137, 6.485, 1.681], [0.758, 4.414, 10.226], [5.178, 2.066, 10.568], [3.84, 8.628, 6.562], [6.316, 6.428, 8.656], [8.439, 9.239, 7.171]], "O": [[3.129, 8.356, 2.481], [8.4, 3.973, 3.02], [8.038, 7.311, 7.775], [6.939, 7.562, 4.905], [0.887, 3.381, 4.677], [7.449, 4.716, 8.254], [4.916, 2.747, 8.434], [0.28, 6.159, 7.496], [10.129, 2.99, 10.704], [9.833, 8.312, 4.997], [7.825, 2.289, 8.873], [0.061, 0.801, 5.587], [3.962, 6.665, 0.545], [6.765, 3.264, 0.791], [9.732, 5.334, 9.561], [1.48, 6.429, 10.268], [4.42, 5.515, 8.836], [2.966, 0.083, 3.701], [1.998, 0.73, 0.861], [8.508, 9.537, 2.633], [7.252, 10.222, 8.509], [5.651, 7.164, 2.398], [0.884, 9.336, 10.348], [6.868, 1.445, 3.228], [10.397, 8.876, 8.04], [8.04, 10.085, 5.259], [1.386, 4.416, 1.392], [5.682, 9.647, 3.582], [6.163, 4.787, 5.846], [0.252, 7.137, 2.004], [6.858, 5.898, 10.744], [8.606, 2.421, 5.956], [4.316, 7.248, 5.072], [5.515, 1.873, 6.123], [3.593, 9.149, 10.662], [3.352, 5.231, 2.979], [0.614, 9.771, 2.915], [4.683, 0.718, 1.354], [2.086, 9.116, 5.328], [1.32, 0.603, 9.051], [10.081, 1.487, 2.891], [2.758, 1.602, 6.852], [5.855, 4.366, 3.149], [4.848, 10.381, 6.602], [2.872, 2.419, 3.06], [9.35, 5.194, 5.285], [1.28, 6.367, 4.962], [4.017, 3.579, 0.728], [3.219, 4.433, 6.502], [2.33, 8.121, 7.846], [9.538, 0.43, 8.037], [6.815, 0.606, 10.685], [9.617, 0.123, 10.54], [8.464, 6.906, 3.023], [2.261, 3.495, 8.987], [5.072, 8.094, 8.446], [0.224, 2.87, 7.438], [6.072, 8.904, 0.663], [9.131, 8.094, 10.799], [4.028, 0.467, 9.199]]}}, "structure_relaxed_by_dft": {"cubic_cell_side_angstrom": 10.807, "positions_angstrom": {"Al": [[8.215, 8.466, 4.123], [10.701, 10.338, 9.139], [4.452, 8.239, 1.26], [2.2, 9.336, 3.602], [6.947, 3.062, 2.571], [1.62, 2.074, 8.132], [4.394, 1.138, 7.41], [8.169, 0.652, 9.438], [3.747, 4.072, 8.167], [2.453, 10.482, 10.214], [2.841, 3.795, 2.054], [3.215, 0.941, 2.186], [9.892, 1.648, 6.847], [5.467, 7.93, 3.97]], "In": [[10.401, 9.055, 1.26], [6.625, 10.657, 1.851], [5.3, 5.165, 1.243], [4.317, 5.105, 4.826], [1.161, 4.693, 6.215], [8.215, 3.935, 10.185], [6.141, 0.309, 4.977], [3.267, 7.207, 9.411], [7.394, 5.466, 4.316], [9.694, 3.08, 4.257], [5.538, 9.785, 9.579], [6.827, 3.088, 7.089], [9.11, 5.557, 7.372], [10.589, 7.309, 9.475], [10.796, 1.454, 0.991], [10.394, 6.499, 3.819], [1.97, 1.562, 4.875], [0.772, 7.954, 6.381], [9.894, 10.584, 4.09], [7.579, 7.415, 1.147], [2.129, 6.488, 1.675], [0.746, 4.408, 10.216], [5.192, 2.066, 10.551], [3.836, 8.615, 6.552], [6.309, 6.41, 8.62], [8.426, 9.214, 7.15]], "O": [[3.133, 8.355, 2.48], [8.382, 3.981, 3.015], [8.027, 7.289, 7.739], [6.928, 7.559, 4.9], [0.877, 3.367, 4.673], [7.447, 4.703, 8.249], [4.905, 2.737, 8.425], [0.292, 6.154, 7.491], [10.106, 2.979, 10.69], [9.829, 8.314, 4.978], [7.783, 2.285, 8.891], [0.065, 0.789, 5.603], [3.965, 6.661, 0.539], [6.753, 3.256, 0.801], [9.724, 5.339, 9.56], [1.489, 6.414, 10.264], [4.417, 5.506, 8.828], [2.992, 0.085, 3.707], [2.012, 0.741, 0.861], [8.503, 9.521, 2.617], [7.267, 10.193, 8.51], [5.654, 7.143, 2.398], [0.897, 9.324, 10.33], [6.867, 1.437, 3.235], [10.384, 8.878, 8.026], [8.029, 10.072, 5.242], [1.354, 4.402, 1.399], [5.682, 9.632, 3.57], [6.145, 4.799, 5.862], [0.258, 7.168, 2.007], [6.855, 5.875, 10.727], [8.586, 2.41, 5.962], [4.299, 7.234, 5.059], [5.501, 1.874, 6.114], [3.598, 9.141, 10.65], [3.342, 5.23, 2.958], [0.624, 9.799, 2.898], [4.698, 0.723, 1.355], [2.081, 9.12, 5.322], [1.324, 0.61, 9.045], [10.04, 1.491, 2.892], [2.746, 1.606, 6.848], [5.833, 4.348, 3.164], [4.848, 10.369, 6.602], [2.863, 2.42, 3.06], [9.345, 5.186, 5.28], [1.283, 6.368, 4.94], [4.006, 3.57, 0.726], [3.212, 4.426, 6.492], [2.321, 8.113, 7.839], [9.531, 0.448, 8.06], [6.818, 0.593, 10.679], [9.621, 0.11, 10.555], [8.455, 6.901, 3.019], [2.257, 3.494, 8.981], [5.071, 8.079, 8.419], [0.214, 2.879, 7.431], [6.072, 8.882, 0.659], [9.128, 8.073, 10.777], [4.021, 0.459, 9.182]]}}, "run_times": ["melt and quench on the learned potential PET-MAD-S 1.6 (with VASP's single points, to correct its pressure), 6 runs (100 atoms): 2,156 to 4,831 s each on 16 vCPUs (AMD EPYC, Intel Xeon).", "r²SCAN+rVV10 relaxation in VASP, 6 runs (100 atoms): 606 to 3,356 s each on 16 vCPUs (AMD EPYC).", "r²SCAN response to a field in VASP, 4 runs (100 atoms): 845 to 2,008 s each on 16 vCPUs (AMD EPYC, Intel Xeon).", "r²SCAN+rVV10 force constants in VASP, 4 runs (100 atoms): 677 to 1,223 s each on 16 vCPUs (AMD EPYC).", "r²SCAN+rVV10 elastic constants in VASP, 6 runs (100 atoms): 1,008 to 1,517 s each on 16 vCPUs (AMD EPYC, Intel Xeon).", "HSE06 levels in VASP, 4 runs (100 atoms): 142 to 297 s each on 16 vCPUs (AMD EPYC, Intel Xeon).", "r²SCAN optical spectrum in VASP, 4 runs (100 atoms): 1,042 to 1,911 s each on 16 vCPUs (AMD EPYC)."]}